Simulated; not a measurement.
{"formula": "Ca2Au2Al", "space_group": "C2/c", "property": "relaxed structure and formation energy", "method": {"name": "r²SCAN", "program": "our DFT code", "known_error": "On alloys and other crystals with few anions or none in our tests, it missed measured formation enthalpies by 0.05 eV per atom and volumes by 1.5% on average. Its competing phases and elements may have used any of our builds. Put on one zero, their energies agreed within 0.13 meV per atom in nine of ten, but about one magnetic run in fifty ended in another state."}, "notes": ["A learned potential took the relaxation's first steps, and DFT finished it. No distortion of lower symmetry was looked for, except any that an order of spins or orbitals brings, so the crystal may be unstable against one.", "The values with spin–orbit coupling rest on a further run, with no atom moved. All the others leave it out. In our tests on six compounds, our DFT code and VASP differed by 0.01 eV per atom on average in the coupling's effect on the formation energy.", "The hull is built from a list of measured and predicted phases of these elements, in the same method. Most of those were relaxed by a learned potential and then loosely by DFT, which in a few left the potential's cell as it was.", "In our tests the cohesive energies of 22 transition metals missed by 0.4 eV per atom on average, and a compound carries its elements' errors in proportion.", "The states at the Fermi level are averaged over about 0.1 eV.", "The formation energy is relative to fcc Ca, fcc Au and fcc Al."], "structure": {"cell": {"a": 10.332, "b": 5.834, "c": 7.942, "beta": 103.21}, "sites": [["Ca", "8f", 0.1514, 0.1324, 0.1513], ["Au", "8f", 0.1284, 0.3616, 0.5018], ["Al", "4e", 0, 0.6287, 0.25]], "relaxed_in": "r²SCAN", "before_relaxation": {"source": "a calculated one, made by putting other elements into a structure from the Materials Project or the Crystallography Open Database and relaxing it with the learned potential PET-OMat", "space_group": "C2/c", "cell": {"a": 10.514, "b": 5.875, "c": 7.927, "beta": 103.29}, "sites": [["Ca", "8f", 0.1499, 0.1342, 0.1498], ["Au", "8f", 0.1299, 0.3609, 0.5034], ["Al", "4e", 0, 0.6243, 0.25]]}}, "values": {"formation_energy_eV_per_atom": -0.739, "energy_above_hull_meV_per_atom": 53, "cohesive_energy_eV_per_atom": 3.66, "band_gap_eV": 0.0, "states_at_fermi_level_per_eV_per_atom": 0.54, "unenhanced_sommerfeld_coefficient_mJ_per_K2_per_mol_of_atoms": 1.26, "density_g_per_cm3": 7.14, "volume_Å3_per_atom": 23.3, "magnetic_order": "none", "formation_energy_with_spin_orbit_eV_per_atom": -0.758, "band_gap_with_spin_orbit_eV": 0.0, "states_at_fermi_level_with_spin_orbit_per_eV_per_atom": 0.53, "dimensions_of_bonding": 3, "is_polar": false, "nearest_neighbours_Å": {"Au–Al": 2.62, "Ca–Au": 3.11}, "neighbours": {"Ca": "6 Au at 3.11 to 3.23 Å, 4 Al (1 at 3.46, 2 at 3.50 and 1 at 3.51 Å) and 5 Ca (2 at 3.70, 1 at 3.75 and 2 at 3.81 Å)", "Au": "2 Al at 2.62 and 2.64 Å, 2 Au at 2.84 and 3.10 Å and 6 Ca at 3.11 to 3.23 Å", "Al": "4 Au (2 at 2.62 and 2 at 2.64 Å) and 8 Ca (2 at 3.46, 4 at 3.50 and 2 at 3.51 Å) [distorted icosahedron]"}, "lowest_mixture_of_other_formulas": [{"formula": "CaAuAl", "space_group": "Pnma", "share_of_atoms": 0.6, "formation_energy_eV_per_atom": -0.752, "structure_is_from": "the Materials Project"}, {"formula": "CaAu", "space_group": "P2_1/m", "share_of_atoms": 0.4, "formation_energy_eV_per_atom": -0.853, "structure_is_by_analogy": true}], "energy_above_that_mixture_meV_per_atom": 53}, "notes_on_the_results": {"notes": ["Another structure of this formula, one from Alexandria in space group C2/m, lies 9 meV per atom below the crystal. That structure has a formation energy of −0.748 eV per atom and 23.5 Å³ per atom, and is listed with 10 atoms in its primitive cell. On its own mesh of k-points, that structure's gap is zero in r²SCAN.", "No lower state came from starting with parallel or opposed spins."]}, "run_times": {"relaxation_and_ground_state": ["The learned potential PET-MAD, first guess at the structure, which DFT may not use (10 atoms): 12 s on 4 vCPUs (Intel Xeon).", "Our DFT code, r²SCAN single point, 2 runs (10 atoms): 11 s (48 k-points, spin-polarised) and 14 s (144 k-points, light settings) on 4 vCPUs (AMD EPYC).", "Our DFT code, r²SCAN single point, 9 runs: from 6 s (10 atoms, 144 k-points, spin-polarised, light settings) to 23 s (20 atoms, 72 k-points, spin-polarised, light settings) on 16 vCPUs (AMD EPYC), summing to 1.9 min.", "Our DFT code, r²SCAN relaxation (10 atoms, 192 k-points, 7 steps): 22 s on 16 vCPUs (AMD EPYC).", "Our DFT code, r²SCAN single point with band energies (10 atoms, 200 k-points, bands at 298 k-points): 15 s on 16 vCPUs (AMD EPYC).", "Our DFT code, r²SCAN single point with density of states (10 atoms, 90 k-points, 720-point k-mesh for the density of states): 13 s on 16 vCPUs (AMD EPYC).", "Our DFT code, r²SCAN+SOC single point with density of states (10 atoms, 90 k-points, 720-point k-mesh for the density of states): 49 s on 16 vCPUs (AMD EPYC).", "Together these used 60 vCPU-minutes."]}}